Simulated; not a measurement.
{"formula": "MnN", "space_group": "P6_3/mmc", "property": "altermagnetism and spin splitting", "method": {"name": "r²SCAN", "program": "dft", "known_error": "Its classing of a given order agreed with a second analysis for all 137 antiferromagnets in our tests, so it is as sure as the calculated order and structure."}, "notes": ["These values belong to the calculated collinear order, which may well not be the real one, and another order would have others.", "In the calculated order, spins are opposed in all of the Mn–Mn pairs at 2.85 Å and in none at 3.51 Å. The real crystal's pattern can be another.", "The remaining notes are on the crystal's structure and ground state.", "r²SCAN can give a metal moments that are too large, or that the real one lacks, and can choose the wrong order.", "r²SCAN's large moments on Mn made several metals' volumes over 5% too large in our tests."], "structure": {"cell": {"a": 3.511, "c": 4.021}, "sites": [["Mn", "2c", "1/3", "2/3", 0.25], ["N", "2d", "1/3", "2/3", 0.75]], "relaxed_in": "r²SCAN", "starting_structure": "a calculated one from the Alexandria database"}, "values": {"is_altermagnet": false, "largest_spin_moment_within_a_sphere_μB": 3.2}, "measured": ["Measured on MnN (θ, tetragonally distorted rocksalt, I4/mmm): ordered moment 3.3 μB (for Mn, 298 K, neutron powder diffraction)."], "ground_state": {"method": "r²SCAN", "program": "dft", "energy_above_hull_meV_per_atom": 11, "magnetic_order": "antiferromagnetic"}, "notes_on_the_results": {"notes": ["It isn't an altermagnet, since an inversion takes one spin's atoms to the other's, which makes the two spins' bands the same at every k-point.", "The remaining notes are on the crystal's structure and ground state.", "The crystal's relaxation began in space group Fddd with 8 atoms in the primitive cell, and ended within 0.03 Å of the higher symmetry of space group P6_3/mmc.", "The crystal lies 11 meV per atom above another structure of this formula, one from the Materials Project in space group Fm-3m."]}}